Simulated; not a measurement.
{"formula": "MgMn2Ni9", "space_group": "P4/mmm", "property": "relaxed structure and formation energy", "method": {"name": "r²SCAN", "program": "dft", "known_error": "On magnetic metals in our tests, it missed measured formation enthalpies by 0.08 eV per atom and volumes by 2% on average. Its competing phases and elements may have used any of our builds. Put on one zero, their energies agreed within 0.13 meV per atom in nine of ten, but about one magnetic run in fifty ended in another state."}, "notes": ["A learned potential took the relaxation's first steps, and DFT finished it. No distortion of lower symmetry was looked for, except any that an order of spins or orbitals brings, so the crystal may be unstable against one.", "The hull is built from a list of measured and predicted phases of these elements, in the same method. Most of those were relaxed by a learned potential and then loosely by DFT, which in a few left the potential's cell as it was.", "In our tests the cohesive energies of 22 transition metals missed by 0.4 eV per atom on average, and a compound carries its elements' errors in proportion.", "The states at the Fermi level are averaged over about 0.1 eV.", "A label such as Ni1 counts that element's sites, in the structure's order.", "The formation energy is relative to hcp Mg, antiferromagnetic δ-Mn (lower in r²SCAN than its usual form) and ferromagnetic fcc Ni.", "Our list of phases has no other structure of this formula, so none was compared.", "r²SCAN can give a metal moments that are too large, or that the real one lacks, and can choose the wrong order."], "values": {"formation_energy_eV_per_atom": -0.139, "energy_above_hull_meV_per_atom": 38, "cohesive_energy_eV_per_atom": 4.31, "band_gap_eV": 0.0, "states_at_fermi_level_per_eV_per_atom": 0.54, "unenhanced_sommerfeld_coefficient_mJ_per_K2_per_mol_of_atoms": 1.28, "density_g_per_cm3": 8.09, "volume_Å3_per_atom": 11.33, "magnetic_order": "ferromagnetic", "kind_of_order_is_decided_in_this_method": true, "net_moment_μB_per_formula_unit": 11.92, "dimensions_of_bonding": 3, "is_polar": false, "nearest_neighbours_Å": {"Mn–Ni": 2.49, "Ni–Ni": 2.5, "Mg–Ni": 2.52}, "neighbours": {"Mg": "12 Ni (4 at 2.52 and 8 at 2.56 Å) [cuboctahedron]", "Mn": "12 Ni (4 at 2.49, 4 at 2.51 and 4 at 2.52 Å) [cuboctahedron]", "Ni1": "4 Mg at 2.52 Å and 8 Ni at 2.56 Å [cuboctahedron]", "Ni2": "8 Ni (4 at 2.51 and 4 at 2.52 Å) and 4 Mn at 2.51 Å [cuboctahedron]", "Ni3": "8 Ni (4 at 2.50 and 4 at 2.51 Å) and 4 Mn at 2.52 Å [cuboctahedron]", "Ni4": "2 Mn at 2.49 Å, 8 Ni (2 at 2.50, 4 at 2.52 and 2 at 2.56 Å) and 2 Mg at 2.56 Å [cuboctahedron]"}, "shortest_distances_of_other_pairs_Å": {"Mn–Mn": 3.53, "Mg–Mg": 3.57, "Mg–Mn": 3.57}, "lowest_mixture_of_other_formulas": [{"formula": "MnNi3", "space_group": "Pm-3m", "share_of_atoms": 0.667, "formation_energy_eV_per_atom": -0.203, "structure_is_from": "the Materials Project"}, {"formula": "MgNi2", "space_group": "P6_3/mmc", "share_of_atoms": 0.25, "formation_energy_eV_per_atom": -0.167, "structure_is_from": "the Materials Project"}, {"formula": "Ni", "share_of_atoms": 0.083}], "energy_above_that_mixture_meV_per_atom": 38}, "structure": {"cell": {"a": 3.569, "c": 10.67}, "sites": [["Mg", "1a", 0, 0, 0], ["Mn", "2g", 0, 0, 0.3347], ["Ni", "1c", 0.5, 0.5, 0], ["Ni", "2e", 0, 0.5, 0.5], ["Ni", "2h", 0.5, 0.5, 0.3352], ["Ni", "4i", 0, 0.5, 0.1717]], "relaxed_in": "r²SCAN", "before_relaxation": {"source": "a calculated one from the Alexandria database", "space_group": "P4/mmm", "cell": {"a": 3.587, "c": 10.766}, "sites": [["Mg", "1a", 0, 0, 0], ["Mn", "2g", 0, 0, 0.3348], ["Ni", "1c", 0.5, 0.5, 0], ["Ni", "2e", 0, 0.5, 0.5], ["Ni", "2h", 0.5, 0.5, 0.3361], ["Ni", "4i", 0, 0.5, 0.1736]]}}, "notes_on_the_results": {"notes": ["The relaxed crystal is itself among the listed phases, one from Alexandria."]}, "run_times": {"relaxation_and_ground_state": ["The learned potential PET-OMat, first guess at the structure, which DFT may not use (12 atoms): 11 s on 4 vCPUs (AMD EPYC).", "r²SCAN single point, 4 runs (12 atoms, spin-polarised): from 17 s (100 k-points) to 25 s (256 k-points, light settings) on 4 vCPUs (AMD EPYC), summing to 85 s.", "r²SCAN single point, 9 runs (spin-polarised): from 12 s (24 atoms, 128 k-points, light settings) to 54 s (48 atoms, 64 k-points, light settings) on 16 vCPUs (AMD EPYC), summing to 3.5 min.", "r²SCAN relaxation, 2 runs (spin-polarised): 16 s (12 atoms, 288 k-points, 5 steps) and 38 s (24 atoms, 144 k-points, 4 steps) on 16 vCPUs (AMD EPYC).", "r²SCAN single point, 4 runs (24 atoms, 128 k-points, spin-polarised, light settings): 29 to 35 s each on 16 vCPUs (AMD EPYC), summing to 2.1 min.", "r²SCAN single point with band energies (12 atoms, 726 k-points, bands at 170 k-points, spin-polarised): 25 s on 16 vCPUs (AMD EPYC).", "Together these used 2.0 vCPU-hours."]}}